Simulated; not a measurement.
{"subject": "Diffusion of N along the Σ13 (510)[001] symmetric tilt boundary of W (bcc)", "series": ["Solutes and the host's own atoms diffusing along the Σ13 (510)[001] symmetric tilt boundary of W (bcc), in which the moving element changes", "Diffusion of N along grain boundaries of W (bcc), in which the boundary changes", "Diffusion of N along the Σ13 (510)[001] symmetric tilt boundary of metals, in which the host changes"], "method": "Plane-wave PAW r²SCAN, at a cutoff of 510 eV, with no spin–orbit coupling, zero-point energy, tunnelling or entropy. The periodic cell has 126 sites and one defect, 9.4 Å from its images. Its size is fixed, as are the atoms at its second boundary, 13.3 Å away. The perfect crystal's cell has 128 sites, and meshes that are about as dense. A learned potential proposed the defect's forms and the hops between them, some of several atoms at once, within about 4.5 Å of the boundary. An optimiser of ours then relaxed on r²SCAN's forces the forms that might be lowest, and the forms and saddles of the lowest routes, aiming at 0.03 eV/Å, on 6 k-points and with a Gaussian smearing of 0.25 eV. Those runs had no spin. Hops in which atoms pass from site to site in a ring round the cell were left out. Each relaxed hop was traced from end to end, in steps that move no atom by more than about 1 Å, so a short one may have no points but its ends and its top. No frequencies were calculated. Each energy is a single point on 30 k-points, with a search for lower electronic states, extrapolated from a smearing of 0.15 eV. There the program solves a few k-points and interpolates to the rest, and the search's trials take a coarser mesh. The other methods are such single points on r²SCAN's deciding structures, on 30 k-points, scaled to their own volume of W: PBEsol (480 eV, lengths × 0.9952) and RPBE (480 eV, lengths × 1.0091). Lengths, charges and moments are r²SCAN's. A route is a chain of hops that carries N on without end, at least partly along the named direction, and its migration barrier is its highest point over that defect's lowest form. Each activation energy counts from the lowest state in its own cell, so where the boundary binds the mover it can have a higher one than the crystal and still carry more. An activation energy adds the cost of forming that defect from the lowest state of N in the same cell, with the host's atoms taken from or given to the perfect crystal. N was made to travel only as an interstitial.", "known_errors": "In random cases without a gap, a second search, twice as hard and on another potential, changed the easiest direction's value by 0.03 eV on average (2% of the mean value), and by over 0.1 eV in 4 of 32, and the other direction's by 0.02 eV on average (1% of the mean value), and by over 0.1 eV in 3 of 32. In tests, mostly of metals' grain boundaries, a new search in a cell of about twice the area changed the easiest direction's value by 0.15 eV on average (8% of the mean value), and by over 0.1 eV in 7 of 12, and the other direction's by 0.13 eV on average (6% of the mean value), and by over 0.1 eV in 3 of 11. One ordered boundary or interface at 0 K isn't a real one, which is more disordered and has many routes.", "lab_check": "This sort missed its lab check, of activation energies in metals. Differences between guests in one metal were off by 0.41 eV, or 148% of their measured size. Differences between metals' self-diffusion were off by 0.50 eV, or 54% of their measured size. Most guests' measurements are of the triple product, which includes segregation, and were compared with the route's top over the guest in the perfect crystal. The median of three of our higher-energy boundaries stood for a polycrystal. Each was taken in its easiest direction, though a real polycrystal needs the harder ones too.", "clean_boundary": {"method": "r²SCAN", "crystal": "bcc", "sigma": 13, "disorientation_deg": 22.62, "energy_J_m2": 2.472, "excess_volume_A": 0.27, "work_of_separation_J_m2": 5.96, "roomiest_hole_radius_A": 2.35, "roomiest_hole_radius_in_the_bulk_A": 1.77, "repeat_in_coincidence_cells": 1, "found_by": "A search of 2,259 trials on interatomic potentials, ranked by the learned PET-MAD, varied the grains' slide, the boundary's number of atoms and its repeat, at the crystal's composition. r²SCAN relaxed the lowest candidates, and this is the lowest of those that ended soundly, or the simplest that ties with it."}, "in_the_perfect_crystal": [{"defect": "N on a site", "searched": {"PET-MAD": {"starts": 5, "forms": 1}, "r²SCAN": {"forms": 1}}, "forms": [{"form": "A", "N": {"neighbours_A": {"W": [2.04, 2.14, 2.14, 2.14, 2.15]}, "next_atom_beyond_those_A": 3.46, "Voronoi_volume_A3": 13.1, "from_the_nearest_W_site_A": 1.36, "Bader_charge_e": -1.5}, "over_the_lowest_form_eV": {"r²SCAN": 0.0}}], "lowest_form_over_the_lowest_state_of_N_here_eV": {"r²SCAN": 0.93, "PBEsol": 0.8, "RPBE": 0.73}}, {"defect": "N as an interstitial", "searched": {"PET-MAD": {"starts": 18, "forms": 1, "paths": 9}, "r²SCAN": {"forms": 1, "paths": 1}}, "forms": [{"form": "A", "N": {"neighbours_A": {"W": [1.91, 1.91, 2.21, 2.21, 2.21, 2.21]}, "next_atom_beyond_those_A": 3.56, "Voronoi_volume_A3": 9.4, "Bader_charge_e": -1.66}, "over_the_lowest_form_eV": {"r²SCAN": 0.0}}], "lowest_form_over_the_lowest_state_of_N_here_eV": {"r²SCAN": 0.0, "PBEsol": 0.0, "RPBE": 0.0}, "main_hops": [{"hop": 1, "between_forms": ["A", "A"], "atoms_that_move_A": [["N", 1.59]], "N_at_the_top": {"neighbours_A": {"W": [1.95, 1.95, 1.95, 1.95]}, "next_atom_beyond_those_A": 2.89, "Voronoi_volume_A3": 10.0, "Bader_charge_e": -1.54}, "top_over_its_two_ends_eV": {"r²SCAN": [0.82, 0.82]}, "top_over_the_lowest_form_eV": {"r²SCAN": 0.82}}], "lowest_route_in_any_direction": {"hops_in_a_repeat": 2, "repeat_A": 3.17, "highest_hop": 1, "migration_barrier_eV": {"r²SCAN": 0.82, "PBEsol": 0.76, "RPBE": 0.68}}}], "at_the_boundary": [{"defect": "N on a site", "searched": {"PET-MAD": {"starts": 24, "forms": 10}, "r²SCAN": {"forms": 3}}, "forms": [{"form": "A", "N": {"height_A": 0.81, "neighbours_A": {"W": [2.02, 2.02, 2.05, 2.05]}, "next_atom_beyond_those_A": 3.44, "Voronoi_volume_A3": 14.0, "from_the_nearest_W_site_A": 1.44, "Bader_charge_e": -1.49}, "over_the_lowest_form_eV": {"r²SCAN": 0.0}}], "lowest_form_over_the_lowest_state_of_N_here_eV": {"r²SCAN": 0.69, "PBEsol": 0.7, "RPBE": 0.64}}, {"defect": "N as an interstitial", "searched": {"PET-MAD": {"starts": 101, "forms": 30, "paths": 318}, "r²SCAN": {"forms": 19, "paths": 15, "further_tops_looked_at": 26}}, "forms": [{"form": "A", "N": {"height_A": 0.74, "neighbours_A": {"W": [1.92, 1.95, 2.16, 2.16, 2.39]}, "next_atom_beyond_those_A": 3.47, "Voronoi_volume_A3": 12.3, "Bader_charge_e": -1.53}, "over_the_lowest_form_eV": {"r²SCAN": 0.0}}, {"form": "B", "N": {"height_A": 0.0, "neighbours_A": {"W": [2.07, 2.22, 2.32, 2.32, 2.44, 2.44, 2.69, 2.69]}, "next_atom_beyond_those_A": 3.44, "Voronoi_volume_A3": 11.3, "Bader_charge_e": -1.51}, "over_the_lowest_form_eV": {"r²SCAN": 0.47}}, {"form": "C", "N": {"height_A": 0.0, "neighbours_A": {"W": [2.14, 2.14, 2.32, 2.32, 2.55, 2.55, 2.56, 2.56]}, "next_atom_beyond_those_A": 3.43, "Voronoi_volume_A3": 11.2, "Bader_charge_e": -1.52}, "over_the_lowest_form_eV": {"r²SCAN": 0.47}}, {"form": "D", "N": {"height_A": 3.65, "neighbours_A": {"W": [1.99, 2.01, 2.2, 2.2, 2.21, 2.21]}, "next_atom_beyond_those_A": 3.47, "Voronoi_volume_A3": 9.8, "Bader_charge_e": -1.63}, "over_the_lowest_form_eV": {"r²SCAN": 1.4}}, {"form": "E", "N": {"height_A": 3.11, "neighbours_A": {"W": [1.98, 1.98, 2.18, 2.19, 2.21, 2.21]}, "next_atom_beyond_those_A": 3.45, "Voronoi_volume_A3": 9.7, "Bader_charge_e": -1.64}, "over_the_lowest_form_eV": {"r²SCAN": 1.64}}, {"form": "F", "N": {"height_A": 2.31, "neighbours_A": {"W": [1.94, 1.94, 2.07, 2.18, 2.23]}, "next_atom_beyond_those_A": 2.85, "Voronoi_volume_A3": 10.4, "Bader_charge_e": -1.63}, "over_the_lowest_form_eV": {"r²SCAN": 1.66}}, {"form": "G", "N": {"height_A": 3.49, "neighbours_A": {"W": [1.91, 1.91, 2.18, 2.2, 2.23, 2.27]}, "next_atom_beyond_those_A": 3.49, "Voronoi_volume_A3": 9.4, "Bader_charge_e": -1.66}, "over_the_lowest_form_eV": {"r²SCAN": 2.53}}, {"form": "H", "N": {"height_A": 3.81, "neighbours_A": {"W": [1.91, 1.92, 2.2, 2.2, 2.24, 2.24]}, "next_atom_beyond_those_A": 3.3, "Voronoi_volume_A3": 9.4, "Bader_charge_e": -1.65}, "over_the_lowest_form_eV": {"r²SCAN": 2.59}}], "lowest_form_over_the_lowest_state_of_N_here_eV": {"r²SCAN": 0.0, "PBEsol": 0.0, "RPBE": 0.0}, "main_hops": [{"hop": 1, "between_forms": ["A", "B"], "atoms_that_move_A": [["N", 1.6]], "N_at_the_top": {"height_A": 0.25, "neighbours_A": {"W": [1.93, 2.06, 2.14, 2.19]}, "next_atom_beyond_those_A": 2.74, "Voronoi_volume_A3": 12.4, "Bader_charge_e": -1.45}, "top_over_its_two_ends_eV": {"r²SCAN": [0.87, 0.4]}, "top_over_the_lowest_form_eV": {"r²SCAN": 0.87}}, {"hop": 2, "between_forms": ["D", "G"], "atoms_that_move_A": [["N", 1.64]], "N_at_the_top": {"height_A": 3.25, "neighbours_A": {"W": [1.91, 1.91, 1.98, 2.23, 2.29]}, "next_atom_beyond_those_A": 2.78, "Voronoi_volume_A3": 10.1, "Bader_charge_e": -1.57}, "top_over_its_two_ends_eV": {"r²SCAN": [1.46, 0.33]}, "top_over_the_lowest_form_eV": {"r²SCAN": 2.86}}, {"hop": 3, "between_forms": ["F", "H"], "atoms_that_move_A": [["N", 1.53]], "N_at_the_top": {"height_A": 3.3, "neighbours_A": {"W": [1.91, 1.95, 2.03, 2.03]}, "next_atom_beyond_those_A": 2.67, "Voronoi_volume_A3": 10.1, "Bader_charge_e": -1.55}, "top_over_its_two_ends_eV": {"r²SCAN": [1.23, 0.29]}, "top_over_the_lowest_form_eV": {"r²SCAN": 2.89}}, {"hop": 4, "between_forms": ["H", "D"], "atoms_that_move_A": [["N", 1.59]], "N_at_the_top": {"height_A": 3.43, "neighbours_A": {"W": [1.95, 1.96, 1.97, 2.24, 2.45]}, "next_atom_beyond_those_A": 2.99, "Voronoi_volume_A3": 10.6, "Bader_charge_e": -1.51}, "top_over_its_two_ends_eV": {"r²SCAN": [0.35, 1.54]}, "top_over_the_lowest_form_eV": {"r²SCAN": 2.94}}, {"hop": 5, "between_forms": ["E", "G"], "atoms_that_move_A": [["N", 1.55]], "N_at_the_top": {"height_A": 3.17, "neighbours_A": {"W": [1.94, 1.96, 1.96, 2.09]}, "next_atom_beyond_those_A": 2.59, "Voronoi_volume_A3": 10.3, "Bader_charge_e": -1.56}, "top_over_its_two_ends_eV": {"r²SCAN": [1.33, 0.44]}, "top_over_the_lowest_form_eV": {"r²SCAN": 2.97}}], "lowest_route_along_[001]": {"hops_in_a_repeat": 4, "repeat_A": {"[001]": 3.17, "[1-50]": 0.0}, "highest_hop": 1, "migration_barrier_eV": {"r²SCAN": 0.87, "PBEsol": 0.82, "RPBE": 0.8}}, "lowest_route_along_[1-50]": {"hops_in_a_repeat": 11, "repeat_A": {"[001]": 4.75, "[1-50]": 8.08}, "highest_hop": 5, "migration_barrier_eV": {"r²SCAN": 2.97, "PBEsol": 2.83, "RPBE": 2.69}}}], "result": {"in the perfect crystal": {"carried_in_r²SCAN_by": "N as an interstitial", "activation_energy_eV": {"r²SCAN": 0.82, "PBEsol": 0.76, "RPBE": 0.68}}, "along [001]": {"carried_in_r²SCAN_by": "N as an interstitial", "activation_energy_eV": {"r²SCAN": 0.87, "PBEsol": 0.82, "RPBE": 0.8}}, "along [1-50]": {"carried_in_r²SCAN_by": "N as an interstitial", "activation_energy_eV": {"r²SCAN": 2.97, "PBEsol": 2.83, "RPBE": 2.69}}, "segregation_energy_eV_negative_if_bound": {"r²SCAN": -2.71, "PBEsol": -2.56, "RPBE": -2.51}, "easiest_top_over_the_lowest_state_in_the_perfect_crystal_eV": {"r²SCAN": -1.84, "PBEsol": -1.75, "RPBE": -1.71}, "easiest_direction_less_the_perfect_crystal_eV": {"r²SCAN": 0.05, "PBEsol": 0.05, "RPBE": 0.12}, "agreement": "In RPBE the activation energy is higher along the boundary. In r²SCAN and PBEsol the difference is within 0.05 eV of zero. They span 0.07 eV, or 58% of the largest.", "with_the_segregation_energy_counted": {"about": "That difference plus the segregation energy is the change in the activation energy of the flux of N, while it's dilute and in equilibrium with the perfect crystal. A strongly bound one soon fills its sites, and then gains less.", "easiest_direction_less_the_perfect_crystal_eV": {"r²SCAN": -2.66, "PBEsol": -2.51, "RPBE": -2.39}, "agreement": "The methods agree on the sign. In r²SCAN, PBEsol and RPBE that flux has a lower activation energy along the boundary. They span 0.27 eV, or 10% of the largest."}, "log10_rates": {"about": "The common logarithm of (kT/h) exp(−E/kT), per second, with that activation energy as E. The prefactor is assumed, and entropies and correlation are left out, so it may be off by a few powers of ten.", "at_100_C": {"easiest direction": {"r²SCAN": 1.1, "PBEsol": 1.8, "RPBE": 2.1, "spread": 1.0}, "perfect crystal": {"r²SCAN": 1.8, "PBEsol": 2.6, "RPBE": 3.7, "spread": 1.9}}, "at_400_C": {"easiest direction": {"r²SCAN": 6.6, "PBEsol": 7.0, "RPBE": 7.2, "spread": 0.6}, "perfect crystal": {"r²SCAN": 7.0, "PBEsol": 7.5, "RPBE": 8.1, "spread": 1.1}}}}, "structures": {"of": "N as an interstitial, at the boundary, relaxed in r²SCAN", "cell_A": [[4.7535, 8.0794, 0.0], [-4.7535, 8.0794, 0.0], [0.0, 0.0, 26.6364]], "boundary_at_z_A": 13.32, "symbols": "W W W W W W W W W W W W W W W W W W W W W W W W W W W W W W W W W W W W W W W W W W W W W W W W W W W W W W W W W W W W W W W W W W W W W W W W W W W W W W W W W W W W W W W W W W W W W W W W W W W W W W W W W W W W W W W W W W W W W W W W W W W W W W N", "lowest_form_A": [[2.38, 2.79, 0.0], [-0.79, 6.0, 0.0], [0.79, 7.83, 1.28], [0.79, 4.61, 1.63], [0.79, 4.61, 25.01], [0.79, 7.83, 25.35], [0.79, 10.87, 0.0], [-2.38, 14.08, 0.0], [-0.79, 15.91, 1.28], [-0.79, 12.69, 1.63], [-0.79, 12.69, 25.01], [-0.79, 15.91, 25.35], [3.96, 10.87, 0.0], [0.79, 14.08, 0.0], [2.38, 15.91, 1.28], [2.38, 12.69, 1.63], [2.38, 12.69, 25.01], [2.38, 15.91, 25.35], [0.79, 1.62, 2.24], [-0.79, 6.5, 3.0], [2.38, 3.4, 3.5], [2.38, 0.31, 4.21], [0.79, 5.25, 4.79], [0.79, 2.15, 5.39], [-0.79, 7.11, 6.04], [-0.79, 4.0, 6.64], [2.38, 0.9, 7.27], [0.79, 5.85, 7.9], [0.8, 2.75, 8.51], [-0.79, 7.7, 9.11], [-0.79, 4.6, 9.78], [2.39, 1.5, 10.33], [0.8, 6.4, 11.01], [0.81, 3.39, 11.63], [0.78, 0.19, 12.05], [-0.79, 5.19, 13.06], [2.36, 2.09, 13.31], [0.81, 0.3, 14.62], [0.79, 3.52, 14.93], [0.76, 6.5, 15.53], [2.34, 1.66, 16.38], [-0.79, 4.69, 16.87], [-0.79, 7.79, 17.54], [0.78, 2.86, 18.14], [0.8, 5.94, 18.72], [2.38, 0.97, 19.38], [-0.79, 4.08, 19.99], [-0.79, 7.18, 20.6], [0.79, 2.21, 21.25], [0.79, 5.3, 21.85], [2.38, 0.36, 22.43], [2.38, 3.43, 23.13], [-0.79, 6.52, 23.64], [0.79, 1.63, 24.39], [-0.79, 9.7, 2.25], [-2.38, 14.57, 3.0], [0.79, 11.48, 3.5], [0.79, 8.39, 4.21], [-0.79, 13.33, 4.79], [-0.79, 10.23, 5.39], [-2.38, 15.19, 6.04], [-2.38, 12.08, 6.65], [0.79, 8.98, 7.27], [-0.79, 13.93, 7.9], [-0.79, 10.83, 8.52], [-2.38, 15.78, 9.09], [-2.37, 12.69, 9.78], [0.77, 9.58, 10.33], [-0.79, 14.49, 11.04], [-0.79, 11.51, 11.67], [-0.79, 8.21, 12.1], [-2.37, 13.37, 13.3], [0.81, 10.17, 13.3], [-0.79, 8.66, 14.74], [-0.79, 11.64, 14.93], [-0.79, 14.59, 15.58], [0.84, 9.74, 16.38], [-2.38, 12.78, 16.83], [-2.37, 15.86, 17.54], [-0.79, 10.94, 18.14], [-0.79, 14.01, 18.72], [0.8, 9.05, 19.38], [-2.38, 12.16, 19.99], [-2.38, 15.26, 20.6], [-0.79, 10.29, 21.25], [-0.79, 13.38, 21.85], [0.79, 8.43, 22.43], [0.79, 11.51, 23.13], [-2.38, 14.6, 23.64], [-0.79, 9.71, 24.39], [2.38, 9.7, 2.24], [0.79, 14.57, 3.0], [3.96, 11.48, 3.5], [3.96, 8.39, 4.21], [2.38, 13.33, 4.79], [2.38, 10.24, 5.39], [0.79, 15.19, 6.04], [0.79, 12.08, 6.65], [3.96, 8.98, 7.26], [2.38, 13.93, 7.9], [2.37, 10.83, 8.51], [0.79, 15.78, 9.1], [0.78, 12.69, 9.78], [3.96, 9.59, 10.3], [2.36, 14.48, 11.01], [2.36, 11.48, 11.63], [2.38, 8.27, 12.04], [0.78, 13.37, 13.31], [3.96, 10.15, 13.3], [2.37, 8.38, 14.62], [2.39, 11.6, 14.93], [2.42, 14.58, 15.54], [3.96, 9.7, 16.32], [0.8, 12.78, 16.83], [0.79, 15.86, 17.54], [2.39, 10.94, 18.14], [2.38, 14.02, 18.72], [3.96, 9.05, 19.38], [0.79, 12.16, 19.99], [0.79, 15.25, 20.6], [2.38, 10.29, 21.25], [2.38, 13.38, 21.85], [3.96, 8.44, 22.43], [3.96, 11.51, 23.14], [0.79, 14.6, 23.64], [2.38, 9.71, 24.39], [-0.79, 6.84, 14.06]], "top_of_the_easiest_route_A": [[2.38, 2.79, 0.0], [-0.79, 6.0, 0.0], [0.79, 7.83, 1.28], [0.79, 4.61, 1.63], [0.79, 4.61, 25.01], [0.79, 7.83, 25.35], [0.79, 10.87, 0.0], [-2.38, 14.08, 0.0], [-0.79, 15.91, 1.28], [-0.79, 12.69, 1.63], [-0.79, 12.69, 25.01], [-0.79, 15.91, 25.35], [3.96, 10.87, 0.0], [0.79, 14.08, 0.0], [2.38, 15.91, 1.28], [2.38, 12.69, 1.63], [2.38, 12.69, 25.01], [2.38, 15.91, 25.35], [0.79, 1.62, 2.24], [-0.8, 6.5, 3.0], [2.38, 3.41, 3.5], [2.37, 0.32, 4.21], [0.79, 5.26, 4.79], [0.79, 2.17, 5.39], [-0.8, 7.13, 6.04], [-0.8, 4.02, 6.65], [2.37, 0.91, 7.27], [0.78, 5.87, 7.9], [0.78, 2.78, 8.5], [-0.8, 7.72, 9.11], [-0.8, 4.63, 9.79], [2.38, 1.53, 10.32], [0.79, 6.42, 11.01], [0.81, 3.41, 11.63], [0.75, 0.23, 12.03], [-0.74, 5.16, 13.17], [2.35, 2.1, 13.31], [0.79, 0.31, 14.62], [0.79, 3.51, 14.94], [0.83, 6.49, 15.63], [2.38, 1.62, 16.35], [-0.79, 4.69, 16.84], [-0.79, 7.77, 17.55], [0.79, 2.84, 18.13], [0.8, 5.92, 18.74], [2.38, 0.96, 19.37], [-0.78, 4.06, 19.99], [-0.79, 7.16, 20.6], [0.8, 2.2, 21.25], [0.8, 5.28, 21.85], [2.38, 0.34, 22.43], [2.38, 3.43, 23.13], [-0.79, 6.52, 23.64], [0.79, 1.63, 24.39], [-0.8, 9.7, 2.24], [-2.38, 14.58, 3.0], [0.79, 11.49, 3.5], [0.79, 8.4, 4.21], [-0.8, 13.34, 4.79], [-0.8, 10.25, 5.39], [-2.38, 15.21, 6.04], [-2.38, 12.1, 6.65], [0.79, 8.99, 7.26], [-0.8, 13.95, 7.9], [-0.8, 10.86, 8.51], [-2.38, 15.8, 9.09], [-2.38, 12.7, 9.78], [0.78, 9.62, 10.31], [-0.81, 14.51, 11.05], [-0.79, 11.52, 11.68], [-0.82, 8.26, 12.06], [-2.4, 13.4, 13.34], [0.79, 10.14, 13.31], [-0.78, 8.48, 14.69], [-0.78, 11.58, 14.94], [-0.77, 14.57, 15.58], [0.82, 9.71, 16.36], [-2.37, 12.77, 16.84], [-2.36, 15.85, 17.54], [-0.79, 10.92, 18.13], [-0.78, 14.0, 18.72], [0.8, 9.03, 19.38], [-2.37, 12.14, 19.99], [-2.37, 15.24, 20.6], [-0.79, 10.28, 21.25], [-0.79, 13.36, 21.85], [0.8, 8.42, 22.43], [0.8, 11.5, 23.13], [-2.37, 14.59, 23.64], [-0.79, 9.71, 24.39], [2.37, 9.7, 2.24], [0.79, 14.58, 3.0], [3.96, 11.49, 3.5], [3.96, 8.4, 4.21], [2.37, 13.34, 4.79], [2.37, 10.25, 5.39], [0.79, 15.21, 6.04], [0.79, 12.1, 6.65], [3.96, 8.99, 7.26], [2.37, 13.95, 7.91], [2.37, 10.86, 8.51], [0.79, 15.8, 9.1], [0.78, 12.72, 9.79], [3.95, 9.62, 10.31], [2.34, 14.51, 11.03], [2.37, 11.52, 11.67], [2.35, 8.29, 12.03], [0.73, 13.33, 13.32], [3.95, 10.14, 13.31], [2.38, 8.34, 14.61], [2.38, 11.56, 14.94], [2.41, 14.56, 15.54], [3.97, 9.68, 16.32], [0.8, 12.77, 16.83], [0.8, 15.84, 17.54], [2.39, 10.91, 18.13], [2.38, 14.0, 18.72], [3.97, 9.03, 19.37], [0.8, 12.14, 19.99], [0.8, 15.24, 20.6], [2.38, 10.28, 21.25], [2.38, 13.36, 21.85], [3.97, 8.42, 22.43], [3.96, 11.51, 23.13], [0.8, 14.59, 23.64], [2.38, 9.7, 24.39], [-1.49, 6.9, 13.57]]}, "run_times": ["search for forms and paths on the learned potential PET-MAD, 21 runs (126 to 129 atoms): 1 to 867 s each on 8 vCPUs (AMD EPYC, AMD EPYC 9755, Intel Xeon).", "search for forms and paths on the learned potential PET-MAD, 2 runs (126 to 127 atoms): 19 to 1,899 s each on 16 vCPUs (AMD EPYC, AMD EPYC 9755).", "force constants on the learned potential PET-MAD, from which DFT's optimiser starts, 16 runs (126 to 127 atoms): 34 to 150 s each on 8 vCPUs (AMD EPYC, AMD EPYC 9755, Intel Xeon).", "r²SCAN relaxations of forms, paths and saddles in the DFT code, 23 runs (126 to 127 atoms): 14 to 127 s each on one H100.", "r²SCAN single point, with a search for lower electronic states, in the DFT code, 19 runs (126 to 129 atoms): 38 to 61 s each on one H100.", "PBEsol stresses of the perfect crystal, for its lattice, in the DFT code (1 atoms): 4 s on 16 vCPUs (AMD EPYC).", "PBEsol single point, with a search for lower electronic states, in the DFT code, 8 runs (126 to 129 atoms): 16 to 38 s each on one H100.", "RPBE stresses of the perfect crystal, for its lattice, in the DFT code (1 atoms): 5 s on 16 vCPUs (AMD EPYC).", "RPBE single point, with a search for lower electronic states, in the DFT code, 8 runs (126 to 129 atoms): 18 to 28 s each on one H100.", "r²SCAN relaxations of forms, paths and saddles in the DFT code, 3 runs (128 to 129 atoms): 402 to 772 s each on 8 vCPUs (AMD EPYC 9755).", "PBEsol single point, with a search for lower electronic states, in the DFT code, 2 runs (128 atoms): 151 to 224 s each on 16 vCPUs (Intel Xeon, Intel Xeon 6975P-C).", "RPBE single point, with a search for lower electronic states, in the DFT code, 2 runs (128 atoms): 161 to 292 s each on 16 vCPUs (Intel Xeon, Intel Xeon 6975P-C).", "r²SCAN single point, with a search for lower electronic states, in the DFT code (128 atoms): 710 s on 16 vCPUs (Intel Xeon)."]}